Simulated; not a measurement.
{"material": "amorphous Zn₅₄Mg₂₇Al₁₉ oxide", "nominal_atomic_percent": {"Al": 9.07, "Mg": 12.89, "O": 52.27, "Zn": 25.78}, "how_its_cells_were_made": "The learned potential PET-MAD-S 1.6 cooled 6 melts of about 100 atoms (starting temperature 3100 to 3800 K) at 68 to 83 K/ps, with its pressure corrected to DFT's, to 45% of their starting temperature, and then to 300 K in a few ps. VASP, in r²SCAN+rVV10 without spin, then relaxed each glass's atoms and volume at 0 K. Springs kept the hot anions from pairing. So fast a quench leaves more disorder than a real glass has, and the composition may really crystallise or unmix.", "cells": 6, "density": {"method": "The volume that VASP's r²SCAN+rVV10 gave after the learned potential's quench.", "known_error": "It was 4% from the measured density (root mean square) in 45 oxide glasses and dense films.", "g_per_cm3": 4.33}, "thermal_conductivity": {"method": "Calculated by the harmonic theory of Allen and Feldman, in r²SCAN+rVV10 without spin, by our plane-wave PAW DFT code. That relaxed each cell's atoms again at its volume, to 0.003 eV/Å, and found its force constants by perturbation theory, at 500 eV and Γ. They were interpolated to 4×4×4 wavevectors, with the long-ranged forces of the Born charges. A mode's diffusivity sums its couplings to the others by the heat flux, and we gave that sum's delta function a Gaussian's standard deviation of 1.1 to 1.2 meV, which is four spacings of the lower half of the modes. The modes have Bose–Einstein statistics, and the structure is frozen at every temperature. Anharmonicity, the long free paths of sound waves, any electrons' heat and a film's interfaces are left out.", "known_error": "It usually reads low, and it failed its check on films. For about 55 bulk oxide glasses at room temperature, it gave a median 0.8 of the measured value, and 0.65 to 1.1 for eight in ten. About a quarter of those were measured as diffusivities, which we multiplied by our own heat capacities. For 19 oxide and nitride films the median was 0.8 too, but that range was 0.5 to 1.6, and it predicted the changes between one laboratory's films no better than assuming none. In–Zn and In–Ga–Zn oxides read 0.45 to 0.75, and no oxide of Hf or Zr could be checked. Other temperatures are nearly unchecked, and the cold values can be much lower still, as Si₃N₄'s was at 100 K.", "numerical_tests": "In tests on three to fourteen oxide cells each, other k-points, a higher cutoff or HSE06 moved the value at 300 K by under 2%. Twice the atoms moved Al₂O₃'s by 2%, and SiO₂'s by −1 ± 8%. VASP's force constants, with our own sum, agreed within 3% in two cells.", "cautions": ["Some of these results are doubtful; see the notes after them."], "at_300_k_w_per_m_k": 0.893, "its_standard_error_over_the_cells": 0.01, "by_cell_at_300_k_w_per_m_k": {"1": 0.898, "2": 0.869, "3": 0.864, "4": 0.897, "5": 0.959, "6": 0.871}, "thermal_diffusivity_at_300_k_mm2_per_s": 0.338, "by_temperature_w_per_m_k": {"100 K": 0.464, "150 K": 0.635, "200 K": 0.754, "250 K": 0.836, "300 K": 0.893, "400 K": 0.963, "500 K": 1.0, "600 K": 1.02}, "notes_on_the_results": {"cautions": ["In cell 5, the Bragg reflections are near or over our limit for a glass, so there may be some crystalline order."]}}, "minimum_thermal_conductivity": {"method": "Cahill and Pohl's formula, for comparison, with the speeds of sound from Voigt's averages of VASP's r²SCAN+rVV10 elastic constants. For those a learned potential proposed how the ions follow a strain.", "known_error": "For about 75 oxides and nitrides, the value at 300 K was a median 1.0 times the measured one, and 0.7 to 1.6 for eight in ten. Such cells' Young's moduli average about a fifth under the measured ones, so the speeds are probably a tenth low.", "longitudinal_and_transverse_speeds_km_per_s": [5.84, 2.99], "at_300_k_w_per_m_k": 1.1, "at_high_temperature_w_per_m_k": 1.3}, "thermodynamics": {"method": "Our harmonic sums over the same r²SCAN+rVV10 modes of our DFT code, at constant volume.", "known_error": "They weren't checked against measurements. They leave out anharmonicity, expansion, the glass transition and the configurational entropy.", "heat_capacity_j_per_g_k": {"100 K": 0.249, "150 K": 0.377, "200 K": 0.478, "250 K": 0.554, "300 K": 0.609, "400 K": 0.681, "500 K": 0.721, "600 K": 0.746}, "vibrational_entropy_at_300_k_j_per_k_and_mole_of_atoms": 19.6, "zero_point_energy_mev_per_atom": 68.8}, "vibrations": {"method": "Our sums over the same harmonic r²SCAN+rVV10 modes and Allen–Feldman diffusivities of our DFT code, with the cells pooled. A participation ratio is 1 where all atoms share a mode's energy equally.", "known_error": "They weren't checked against measurements. In four cells of various glasses, VASP's wavenumbers agreed within about 5 cm⁻¹ (root mean square). So small a cell describes the lowest band poorly, and overstates a localised mode's participation ratio.", "columns": ["per cent of the modes", "their mean diffusivity in mm²/s", "per cent of the conductivity at 300 K", "their mean participation ratio at Γ", "per cent of the infrared intensity at Γ, by the Born charges of every cell"], "by_wavenumber_per_cm": {"0 to 50": [1.1, 1.148, 4.9, 0.16, 0.2], "50 to 100": [7.5, 0.5, 14.5, 0.24, 1.0], "100 to 150": [10.8, 0.415, 17.1, 0.29, 1.6], "150 to 200": [8.9, 0.404, 13.3, 0.36, 2.3], "200 to 250": [7.4, 0.381, 10.0, 0.41, 3.3], "250 to 300": [6.7, 0.328, 7.5, 0.4, 4.0], "300 to 350": [7.3, 0.281, 6.6, 0.38, 7.5], "350 to 400": [7.4, 0.276, 6.2, 0.35, 9.4], "400 to 450": [7.2, 0.269, 5.5, 0.35, 13.4], "450 to 500": [6.7, 0.248, 4.3, 0.32, 11.6], "500 to 550": [6.7, 0.234, 3.7, 0.27, 11.2], "550 to 600": [5.7, 0.203, 2.5, 0.23, 6.5], "600 to 650": [4.6, 0.161, 1.5, 0.16, 6.0], "650 to 700": [3.6, 0.138, 0.9, 0.14, 5.2], "700 to 750": [2.8, 0.139, 0.6, 0.11, 5.7], "750 to 800": [2.6, 0.129, 0.5, 0.1, 4.8], "800 to 850": [1.8, 0.124, 0.3, 0.07, 3.9], "850 to 900": [0.9, 0.067, 0.1, 0.03, 2.2], "900 to 950": [0.1, 0.043, 0.0, 0.02, 0.1], "950 to 1000": [0.1, 0.011, 0.0, 0.02, 0.1]}}, "dielectric_response": {"method": "Perturbation theory in r²SCAN+rVV10 by our DFT code, on a shifted 2×2×2 mesh, with the ions' part from the harmonic modes at Γ. One soft mode can dominate that part in a cell, so these are medians over every cell.", "known_error": "These weren't themselves checked against measurements. In 356 oxide cells both constants were a median 2% above those of a method in VASP, whose static constant erred by about 25% against measured oxides. That one was 1.6 to 1.8 times too high for five of nine films with much La or Zr, and only 0.4 to 0.6 of the four highest measured constants, those of Nb₂O₅, SrTa₂O₆, LaLuO₃ and a bismuth borate.", "electronic_dielectric_constant": 3.47, "static_dielectric_constant": 11.0, "mean_born_charges_e": {"Al": 2.61, "Mg": 1.99, "O": -1.93, "Zn": 2.0}}, "run_times": ["r²SCAN+rVV10 relaxation, perturbation theory with a field and Allen–Feldman sums in our DFT code, 6 runs (96 to 103 atoms): 416 to 626 s each on 16 vCPUs (AMD EPYC)."]}